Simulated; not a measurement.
{"formula": "LaNiPdAl", "space_group": "P-3m1", "property": "relaxed structure and formation energy", "method": {"name": "r²SCAN", "program": "dft", "known_error": "On alloys and other crystals with few anions or none in our tests, it missed measured formation enthalpies by 0.05 eV per atom and volumes by 1.5% on average. Its competing phases and elements may have used any of our builds. Put on one zero, their energies agreed within 0.13 meV per atom in nine of ten, but about one magnetic run in fifty ended in another state."}, "notes": ["A learned potential took the relaxation's first steps, and DFT finished it. No distortion of lower symmetry was looked for, except any that an order of spins or orbitals brings, so the crystal may be unstable against one.", "The hull is built from a list of measured and predicted phases of these elements, in the same method. Most of those were relaxed by a learned potential and then loosely by DFT, which in a few left the potential's cell as it was.", "In our tests the cohesive energies of 22 transition metals missed by 0.4 eV per atom on average, and a compound carries its elements' errors in proportion.", "The states at the Fermi level are averaged over about 0.1 eV.", "A label such as Al1 counts that element's sites, in the structure's order.", "Our list of phases has no other structure of this formula, so none was compared."], "values": {"formation_energy_eV_per_atom": -0.689, "energy_above_hull_meV_per_atom": 71, "cohesive_energy_eV_per_atom": 4.76, "band_gap_eV": 0.0, "states_at_fermi_level_per_eV_per_atom": 0.54, "unenhanced_sommerfeld_coefficient_mJ_per_K2_per_mol_of_atoms": 1.27, "density_g_per_cm3": 6.97, "volume_Å3_per_atom": 19.7, "magnetic_order": "none", "dimensions_of_bonding": 3, "is_polar": false, "nearest_neighbours_Å": {"Ni–Al": 2.51, "Pd–Al": 2.57, "La–Ni": 2.74}, "neighbours": {"La": "4 Ni (1 at 2.74 and 3 at 3.15 Å), 4 Pd (3 at 3.15 and 1 at 3.24 Å) and 3 Al at 3.41 Å", "Ni": "3 Al at 2.51 Å, 3 Ni at 2.61 Å and 4 La (1 at 2.74 and 3 at 3.15 Å)", "Pd": "3 Al at 2.57 Å, 3 Pd at 2.80 Å and 4 La (3 at 3.15 and 1 at 3.24 Å)", "Al1": "6 Ni at 2.51 Å and 6 La at 3.41 Å [distorted icosahedron]", "Al2": "6 Pd at 2.57 Å"}, "shortest_distances_of_other_pairs_Å": {"Ni–Pd": 3.88}, "lowest_mixture_of_other_formulas": [{"formula": "NiAl", "space_group": "Pm-3m", "share_of_atoms": 0.5, "formation_energy_eV_per_atom": -0.676, "structure_is_from": "the Materials Project"}, {"formula": "LaPd", "space_group": "Cmcm", "share_of_atoms": 0.5, "formation_energy_eV_per_atom": -0.844, "structure_is_from": "the Materials Project"}], "energy_above_that_mixture_meV_per_atom": 71}, "structure": {"cell": {"a": 4.297, "c": 9.858}, "sites": [["La", "2d", "1/3", "2/3", 0.2372], ["Ni", "2d", "1/3", "2/3", 0.9596], ["Pd", "2d", "1/3", "2/3", 0.5662], ["Al", "1a", 0, 0, 0], ["Al", "1b", 0, 0, 0.5]], "relaxed_in": "r²SCAN", "before_relaxation": {"source": "a calculated one from the Open Quantum Materials Database", "space_group": "P-3m1", "cell": {"a": 4.33, "c": 9.791}, "sites": [["La", "2d", "1/3", "2/3", 0.2378], ["Ni", "2d", "1/3", "2/3", 0.9537], ["Pd", "2d", "1/3", "2/3", 0.5688], ["Al", "1a", 0, 0, 0], ["Al", "1b", 0, 0, 0.5]]}}, "notes_on_the_results": {"notes": ["The formation energy is relative to double hcp La, ferromagnetic fcc Ni, fcc Pd (ferromagnetic in r²SCAN, unlike the real metal; the moments lower that metal by about 10 meV per Pd atom) and fcc Al.", "No lower state came from starting with parallel or opposed spins."]}, "run_times": {"relaxation_and_ground_state": ["The learned potential PET-OMat, first guess at the structure, which DFT may not use (8 atoms): 7 s on 4 vCPUs (Intel Xeon).", "r²SCAN single point, 8 runs (8 atoms): from 7 s (256 k-points, light settings) to 19 s (243 k-points, spin-polarised, light settings) on 4 vCPUs (AMD EPYC), summing to 1.7 min.", "r²SCAN single point, 3 runs (16 atoms, 128 k-points, spin-polarised, light settings): 9 to 19 s each on 16 vCPUs (AMD EPYC), summing to 46 s.", "r²SCAN relaxation (8 atoms, 243 k-points, 5 steps): 18 s on 4 vCPUs (AMD EPYC).", "r²SCAN single point with band energies (8 atoms, 324 k-points, bands at 191 k-points): 8 s on 16 vCPUs (AMD EPYC).", "Together these used 23 vCPU-minutes."]}}